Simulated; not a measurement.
{"material": "amorphous Al₄₅W₃₂Hf₂₃ oxide", "family": "optical oxide films and glasses", "design": {"base": "Al", "second": "Hf", "second_percent": 23, "third": "W", "third_percent": 32, "fourth": null, "fourth_percent": 0}, "nominal_atomic_percent": {"Al": 14.54, "Hf": 7.43, "O": 67.69, "W": 10.34}, "method": "One cell of this glass, which learned potentials quenched from the melt and DFT then relaxed. One cell's values scatter about the glass's. Springs kept the hot anions from pairing. So fast a quench leaves more disorder than a real glass has, and the composition may really crystallise or unmix. VASP then calculated the cells in r²SCAN+rVV10 at one k-point, without spin. A cell counts as relaxed if no force is over 0.15 eV/Å. A learned potential proposes how the ions follow a strain or a field, and directions in which it slides are pinned. That can leave one cell's modulus a fifth too high. The moduli are Voigt's averages, an upper bound. Neighbours are counted within 1.32 times the cation's usual distance to its three nearest anions, and their means are over the cations. The mean bond length averages each kind of bond's median. The formation energy is from the elements' crystals and molecules, whose runs had their own cutoff and k-meshes, with no correction. The electrons' responses are plain r²SCAN's. The spectrum is of independent electrons on a finer mesh, with the empty bands raised by HSE06's shift. Tauc's line is fitted where α is 30,000 to 200,000 per cm, and no gap is given where it ends well below the cells' lowest transitions. The index is at 633 nm, from ε∞ in a finite field, with that spectrum's dispersion.", "check_against_measurements": {"summary": "Against measurements on dense films and bulk glasses of oxides and oxynitrides, this method's mean error, and its root-mean-square error in a change, were: density 1% low and 5% (45 cases); Young's modulus 18% low and 21% (29 cases); index 1% high and 3% (34 cases); dielectric constant κ 3% low and 37% (76 cases); Tauc gap 13% low and 23% (31 cases, and 1 with no value). Over amorphous materials of all sorts, they were 1% high and 2% for 50 bond lengths, and 1% high and 13% for 53 coordination numbers. No formation energy or thermal conductivity was compared.", "properties": {"density": {"bar": "met", "least_change_taken_as_resolved": "12%"}, "Young's modulus": {"bar": "missed, with an error in a change of 21% (23% among films), against a bar of 11% and 64% for predicting no change", "least_change_taken_as_resolved": "26%"}, "refractive index": {"bar": "missed, with an error in a change of 4.1% among films, against a bar of 3.5% and 19% for predicting no change", "least_change_taken_as_resolved": "7%"}, "dielectric constant κ": {"bar": "missed, with an error in a change of 37% (45% among films), against a bar of 15% and 90% for predicting no change", "least_change_taken_as_resolved": "57%"}, "Tauc gap": {"bar": "missed, with an error in a change of 23%, against a bar of 9% and 39% for predicting no change", "least_change_taken_as_resolved": "26%"}, "mean bond length": {"bar": "missed, with an error in a change of 2.7% among films, against a bar of 2% and 22% for predicting no change", "least_change_taken_as_resolved": "4%"}, "mean coordination number": {"bar": "missed, with an error in a change of 13% (15% among films), against a bar of 10% and 69% for predicting no change", "least_change_taken_as_resolved": "17%"}}}, "atoms_in_the_cell": {"Al": 14, "Hf": 8, "O": 67, "W": 10}, "density_g_per_cm3": 5.695, "youngs_modulus_gpa": 75.034, "mean_coordination": 4.969, "mean_bond_length_angstrom": 1.9, "formation_energy_ev_per_atom": -2.922, "static_dielectric_constant": 9.152, "refractive_index": 1.844, "tauc_gap_ev": 4.451, "bulk_modulus_gpa": 65.026, "shear_modulus_gpa": 28.69, "electronic_dielectric_constant": 3.282, "hse06_gap_between_levels_at_gamma_ev": 4.04, "failures": [], "structure_from_the_learned_potential": {"cubic_cell_side_angstrom": 11.186, "positions_angstrom": {"Al": [[2.776, 2.655, 3.137], [1.421, 4.405, 5.299], [0.758, 4.922, 8.179], [0.437, 6.604, 3.436], [9.586, 4.769, 9.948], [0.957, 7.501, 6.408], [4.386, 5.002, 4.172], [2.996, 3.354, 8.342], [6.363, 6.945, 2.685], [3.845, 1.829, 11.175], [10.795, 10.565, 6.46], [2.629, 0.945, 6.172], [5.618, 1.536, 2.186], [3.074, 4.63, 10.861]], "Hf": [[9.51, 0.761, 0.73], [2.712, 7.015, 8.996], [6.587, 9.673, 1.155], [7.499, 9.576, 6.908], [3.479, 7.282, 1.715], [8.379, 0.312, 3.902], [5.112, 0.876, 8.356], [0.34, 1.418, 4.371]], "O": [[2.909, 0.342, 11.059], [5.399, 0.032, 1.388], [8.669, 8.094, 6.148], [8.03, 11.059, 1.908], [2.72, 7.945, 6.775], [10.231, 0.917, 9.899], [6.366, 1.188, 3.732], [8.24, 2.261, 4.871], [4.487, 6.608, 8.266], [1.172, 10.641, 3.444], [9.588, 9.571, 3.641], [2.523, 1.614, 4.549], [5.388, 8.151, 1.791], [2.35, 8.834, 9.628], [1.104, 2.466, 2.537], [7.079, 6.798, 4.351], [5.771, 1.5, 6.371], [4.702, 5.793, 5.729], [2.957, 2.944, 10.133], [9.376, 10.539, 7.656], [5.618, 8.763, 6.38], [0.19, 3.232, 4.994], [9.155, 6.494, 9.719], [6.665, 2.809, 1.407], [4.697, 3.962, 8.165], [3.602, 10.665, 5.953], [6.382, 6.282, 10.617], [3.813, 8.504, 4.149], [2.073, 6.63, 2.805], [7.897, 0.402, 10.6], [2.796, 4.206, 4.124], [4.787, 6.022, 2.84], [5.352, 3.503, 4.031], [4.858, 4.341, 0.133], [9.859, 6.97, 3.973], [0.901, 6.677, 7.975], [10.126, 2.652, 1.038], [5.236, 9.381, 10.707], [2.224, 4.986, 9.264], [1.991, 4.275, 1.026], [7.64, 8.352, 2.588], [7.017, 5.884, 8.07], [0.178, 8.977, 6.15], [4.029, 10.53, 8.774], [3.955, 2.223, 1.832], [7.152, 5.535, 1.783], [5.23, 1.633, 10.102], [9.939, 0.358, 5.26], [7.513, 9.967, 4.911], [11.04, 4.995, 2.784], [0.213, 8.159, 2.43], [10.807, 10.386, 0.821], [7.126, 8.394, 8.486], [6.581, 4.069, 6.253], [10.48, 4.232, 8.61], [3.331, 1.789, 7.545], [0.918, 6.173, 5.201], [10.17, 0.753, 2.813], [7.885, 8.599, 11.048], [1.855, 4.088, 7.026], [3.196, 6.469, 11.011], [6.935, 11.097, 8.144], [8.349, 2.218, 8.332], [0.951, 0.537, 6.322], [2.957, 9.08, 0.943], [8.015, 4.125, 10.569], [10.78, 4.899, 0.066]], "W": [[5.512, 5.35, 7.347], [8.464, 7.988, 4.33], [11.043, 9.883, 2.558], [0.251, 3.904, 1.451], [6.506, 2.594, 5.186], [6.629, 4.385, 0.529], [3.522, 9.907, 10.577], [7.583, 7.325, 9.837], [8.701, 0.671, 8.955], [3.946, 8.927, 5.811]]}}, "structure_relaxed_by_dft": {"cubic_cell_side_angstrom": 11.12, "positions_angstrom": {"Al": [[2.763, 2.638, 3.111], [1.391, 4.37, 5.272], [0.765, 4.91, 8.141], [0.411, 6.557, 3.437], [9.54, 4.725, 9.878], [0.936, 7.456, 6.388], [4.325, 4.979, 4.149], [2.982, 3.351, 8.291], [6.334, 6.883, 2.666], [3.819, 1.845, 11.116], [10.729, 10.508, 6.423], [2.629, 0.934, 6.138], [5.58, 1.465, 2.16], [3.063, 4.628, 10.809]], "Hf": [[9.451, 0.762, 0.709], [2.696, 7.02, 8.974], [6.564, 9.58, 1.11], [7.433, 9.51, 6.882], [3.451, 7.274, 1.75], [8.316, 0.294, 3.865], [5.107, 0.939, 8.322], [0.337, 1.4, 4.338]], "O": [[2.854, 0.384, 10.999], [5.319, 11.098, 1.333], [8.628, 8.045, 6.148], [7.965, 10.992, 1.876], [2.699, 7.907, 6.728], [10.17, 0.985, 9.832], [6.309, 1.142, 3.716], [8.214, 2.265, 4.759], [4.472, 6.589, 8.233], [1.175, 10.56, 3.45], [9.534, 9.511, 3.616], [2.518, 1.602, 4.523], [5.369, 8.085, 1.769], [2.332, 8.838, 9.609], [1.093, 2.42, 2.513], [7.007, 6.749, 4.35], [5.762, 1.533, 6.334], [4.629, 5.773, 5.698], [2.935, 2.946, 10.068], [9.324, 10.479, 7.618], [5.584, 8.651, 6.316], [0.163, 3.204, 4.971], [9.128, 6.447, 9.621], [6.641, 2.738, 1.411], [4.7, 3.936, 8.104], [3.604, 10.594, 5.892], [6.36, 6.209, 10.587], [3.775, 8.418, 4.055], [2.051, 6.579, 2.836], [7.843, 0.374, 10.516], [2.749, 4.179, 4.094], [4.755, 5.971, 2.812], [5.293, 3.486, 3.998], [4.823, 4.317, 0.157], [9.792, 6.915, 3.976], [0.88, 6.668, 7.965], [10.025, 2.657, 1.055], [5.222, 9.245, 10.613], [2.243, 4.988, 9.202], [1.998, 4.254, 1.047], [7.608, 8.289, 2.568], [7.014, 5.863, 8.033], [0.172, 8.926, 6.092], [4.043, 10.52, 8.748], [3.938, 2.197, 1.824], [7.133, 5.455, 1.812], [5.236, 1.675, 10.082], [9.869, 0.351, 5.226], [7.445, 9.878, 4.874], [10.957, 4.955, 2.791], [0.201, 8.084, 2.399], [10.736, 10.32, 0.783], [7.035, 8.356, 8.448], [6.589, 4.104, 6.18], [10.442, 4.17, 8.555], [3.319, 1.789, 7.501], [0.888, 6.123, 5.203], [10.113, 0.721, 2.772], [7.888, 8.521, 10.978], [1.853, 4.072, 6.983], [3.169, 6.464, 10.971], [6.891, 11.046, 8.087], [8.241, 2.236, 8.249], [0.954, 0.532, 6.297], [2.945, 9.084, 0.998], [7.989, 4.071, 10.509], [10.737, 4.889, 0.057]], "W": [[5.495, 5.346, 7.299], [8.395, 7.942, 4.323], [10.991, 9.815, 2.521], [0.248, 3.878, 1.447], [6.491, 2.617, 5.129], [6.599, 4.324, 0.538], [3.528, 9.887, 10.553], [7.541, 7.251, 9.763], [8.647, 0.694, 8.88], [3.922, 8.852, 5.726]]}}, "run_times": ["melt and quench on the learned potential PET-MAD-S 1.6 (with VASP's single points, to correct its pressure), 6 runs (96 to 99 atoms): 4,297 to 5,980 s each on 4 vCPUs (Intel Xeon).", "r²SCAN+rVV10 relaxation in VASP, 6 runs (96 to 99 atoms): 371 to 2,269 s each on 16 vCPUs (AMD EPYC, Intel Xeon).", "r²SCAN response to a field in VASP, 4 runs (96 to 99 atoms): 1,316 to 1,546 s each on 16 vCPUs (AMD EPYC, Intel Xeon).", "r²SCAN+rVV10 force constants in VASP, 4 runs (96 to 99 atoms): 432 to 569 s each on 16 vCPUs (AMD EPYC, Intel Xeon).", "r²SCAN+rVV10 elastic constants in VASP, 6 runs (96 to 99 atoms): 674 to 1,273 s each on 16 vCPUs (AMD EPYC, Intel Xeon).", "HSE06 levels in VASP, 4 runs (96 to 99 atoms): 84 to 241 s each on 16 vCPUs (AMD EPYC, Intel Xeon).", "r²SCAN optical spectrum in VASP, 4 runs (96 to 99 atoms): 439 to 709 s each on 16 vCPUs (AMD EPYC, Intel Xeon)."]}